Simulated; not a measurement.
{"series": "Rh on As's site in different crystals", "what_changes": "the host, in order of its band gap", "about": "These values are gathered from the members' own records, and the series may have further members that aren't given here. A pair of members is compared in the methods that have both. The methods disagree on it if two put it in opposite orders, each by more than any stated margin, and it's otherwise too close to tell if one is within that margin. Signs are counted likewise. A percentage is null where the mean size is within the margin. Agreement between methods doesn't show that they're right.", "quantities": [{"quantity": "formation energy from the elements at 0 K, with the Fermi level in mid-gap, in eV", "methods_and_checks": ["The guest comes from its element at 0 K, and any atom that it replaces returns to its own, so no compound limits their chemical potentials. The Fermi level is in the middle of HSE06's gap, and each method has its own lowest charge there. The elements have r²SCAN's structures and magnetic orders in each method, but for weak moments and moves worth under 0.05 eV, and any change that r²SCAN found in a larger supercell is added in each. Unless it's noted otherwise, the r²SCAN and rev-vdW-DF2 values are VASP's, shifted by our DFT code's difference from it on single points in r²SCAN. The HSE06 value comes from the same code and supercells as its levels, with no dispersion forces. The rev-vdW-DF2 value comes from single points in VASP on r²SCAN's structures and spins, at each charge within 0.5 eV of the lowest in r²SCAN. HSE06's and rev-vdW-DF2's formation energies haven't been checked against measurements."], "members": [{"member": "As2Se3 (C2/m)", "r²SCAN+rVV10": -1.09, "rev-vdW-DF2": -0.7}, {"member": "As2Se3 (P2_1/c)", "note": "HSE06's value rests on elemental Rh, and a hybrid is poorly suited to a metal with partly filled d bands.", "r²SCAN+rVV10": 0.49, "HSE06": 0.0, "rev-vdW-DF2": 0.59}], "agreement": {"margin": 0.1, "all methods": {"on_each_member's_sign": {"agree": 1, "disagree": 0, "too_close_to_tell": 1}, "on_each_pair's_order": {"agree": 1, "disagree": 0}}, "rev-vdW-DF2 against r²SCAN+rVV10": {"on_each_member's_sign": {"agree": 2, "disagree": 0}, "on_each_pair's_order": {"agree": 1, "disagree": 0}, "mean_difference": 0.245, "mean_absolute_difference_as_percent_of_the_mean_size": 31.0, "mean_absolute_difference_in_changes_between_members_as_percent_of_their_mean_size": 18.4}}}]}